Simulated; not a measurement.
{"formula": "Ti2FeGe2", "space_group": "P4/mbm", "property": "magnetic ground state among collinear orders", "method": {"name": "r²SCAN", "program": "dft", "known_error": "On metals of V to Ni other than oxides and halides in our tests, it told rightly whether a magnet has a net moment or is an antiferromagnet in 82 of 96, made strong magnets' net moments 14% too large on average, and gave moments to 13 of 22 that have no magnetic order. Its competing phases and elements may have used any of our builds. Put on one zero, their energies agreed within 0.13 meV per atom in nine of ten, but about one magnetic run in fifty ended in another state."}, "notes": ["The moments are spins alone, and a site's is that within a sphere whose radius is about 0.4 of its atom's shortest bond.", "r²SCAN puts the magnetic metals Cr, Fe and Co too low in energy beside many of their compounds, so one that has been made can seem unstable, most of all where that element is among its competing phases.", "Plain r²SCAN's moments in the antiferromagnetic metals that we tested were about right where the measured ones are large, but 1 to 2 μB too high where those are about 2 μB or less. Plain r²SCAN also gives moments, small or large, to many metals that have no magnetic order."], "caution": "Some of these results are doubtful; see the notes after them.", "structure": {"cell": {"a": 6.394, "c": 3.677}, "sites": [["Ti", "4g", 0.1711, 0.6711, 0], ["Fe", "2b", 0, 0, 0.5], ["Ge", "4h", 0.3647, 0.8647, 0.5]], "relaxed_in": "r²SCAN", "starting_structure": "a calculated one from the Alexandria database"}, "values": {"magnetic_order": "antiferromagnetic", "kind_of_order_is_decided_in_this_method": true, "net_moment_μB_per_formula_unit": 0.0, "site_moments_μB": {"Fe": [2.6, -2.6]}, "list_of_orders": [{"order": "the ground state's order (spins opposed in none of the Fe–Fe pairs at 3.68 Å, all at 4.52 Å and none at 6.39 Å)", "energy_meV_per_magnetic_atom": -25}, {"order": "spins opposed in half of the Fe–Fe pairs at 3.68 Å, none at 4.52 Å and none at 6.39 Å", "energy_meV_per_magnetic_atom": -23}, {"order": "spins opposed in all of the Fe–Fe pairs at 3.68 Å, none at 4.52 Å and none at 6.39 Å", "energy_meV_per_magnetic_atom": -17.5}, {"order": "spins opposed in none of the Fe–Fe pairs at 3.68 Å, half at 4.52 Å and half at 6.39 Å", "energy_meV_per_magnetic_atom": -5.7}, {"order": "parallel spins", "energy_meV_per_magnetic_atom": 0}]}, "ground_state": {"method": "r²SCAN", "program": "dft", "energy_above_hull_meV_per_atom": 72}, "notes_on_the_results": {"notes": ["By their coarse meshes of k-points, the list's energies can be several meV off.", "Spins are parallel out to 3.68 Å, and opposed in all of the Fe–Fe pairs at 4.52 Å and in all at 5.83 Å. The spins form alternating (100) layers, 3.2 Å apart.", "This is the lowest state found from ten collinear starts. The list's distances and energies, per Fe, are from rougher runs with fewer k-points, on the structure relaxed from parallel spins. With the two compared states relaxed and with the full k-points, this state lies 27 meV per Fe below parallel spins. The list leaves out further states, from −1.9 up."]}}